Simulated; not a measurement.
{"formula": "AgNi2IO6", "space_group": "R3", "property": "effective masses", "method": {"name": "r²SCAN+U without spin–orbit coupling or phonons, as the bare bands' conductivity masses, averaged over each edge's carriers at 300 K", "program": "The DFT code and BoltzTraP2 26.3.1"}, "notes": ["A carrier's mass is the harmonic mean over directions.", "The distance to the next band is the least at one k-point, among the states within 0.1 eV of the edge.", "A density-of-states mass is that of one band with both spins which would hold as many carriers.", "Spin–orbit coupling on its heavy atoms can change the masses markedly.", "The moments are held in their order, which a real crystal may have lost at 300 K. Another order, even of nearly the same energy, can halve or double a heavy mass.", "These masses can depend strongly on the U, and with the same U two codes differed by a quarter in one of our tests. Real carriers in such a crystal may hop as small polarons, which are left out.", "Coordinates of k are in the reciprocal axes of the conventional cell.", "The remaining notes are on the crystal's structure and ground state.", "In our tests on oxides of divalent Mn or Ni, the gap in r²SCAN with a U was mostly too narrow, by up to 1.8 eV.", "r²SCAN+U can choose the wrong magnetic order, or give one to a crystal that really has none."], "caution": "Some of these results are doubtful; see the notes after them.", "structure": {"cell": {"a": 5.257, "c": 14.493}, "sites": [["Ag", "3a", 0, 0, 0], ["Ni", "3a", 0, 0, 0.2066], ["Ni", "3a", 0, 0, 0.723], ["I", "3a", 0, 0, 0.5268], ["O", "9b", 0.0215, 0.3555, 0.1265], ["O", "9b", 0.0837, 0.7197, 0.2774]], "relaxed_in": "r²SCAN+U (U = 2.4 eV on Ni)", "starting_structure": "a calculated one from the Alexandria database"}, "values": {"electron_mass_mₑ": 0.39, "electron_masses_by_direction_mₑ": {"in the ab plane": 0.4, "along c": 0.37}, "electron_density_of_states_mass_mₑ": 0.37, "effective_density_of_conduction_states_at_300_K_per_cm3": 5.8e+18, "conduction_bottom_at": "Γ", "distance_to_the_next_conduction_band_of_its_spin_eV": 1.92, "distance_to_the_conduction_bottom_of_the_other_spin_eV": 0.0, "hole_mass_mₑ": 7.5, "hole_masses_by_direction_mₑ": {"in the ab plane": 6.6, "along c": 11}, "hole_density_of_states_mass_mₑ": 14, "effective_density_of_valence_states_at_300_K_per_cm3": 1.4e+21, "valence_top_at": "near k = (0.33, 0.26, 0.64)", "distance_to_the_next_valence_band_of_its_spin_eV": 0.05, "distance_to_the_valence_top_of_the_other_spin_eV": 0.05}, "ground_state": {"method": "r²SCAN+U", "program": "dft", "energy_above_hull_meV_per_atom": 6, "magnetic_order": "ferrimagnetic"}, "notes_on_the_results": {"notes": ["The gap of these bands, 0.79 eV, is well under HSE06's, 1.94, but HSE06 can overstate the gaps of such compounds, so either may be the nearer.", "The remaining notes are on the crystal's structure and ground state.", "Its opposed Ni moments are equal, as in an antiferromagnet, and it counts as ferrimagnetic only because no symmetry relates their sites."], "on_the_method": {"known_error": "We have no test on magnets or on bands as narrow as its holes', whose masses depend strongly on the functional and the U, and whose real carriers often hop as small polarons."}}, "run_times": {"this_property": ["r²SCAN+U single point with band energies, 6 runs (10 atoms, 392 k-points, spin-polarised): from 13 s (bands at 78 k-points) to 52 s (bands at 302 k-points) on 16 vCPUs, summing to 3.3 min.", "BoltzTraP2, band interpolation and Boltzmann transport (10 atoms, 6 bands, 497 irreducible k-points): 33 s on 4 vCPUs (AMD EPYC).", "Together these used 56 vCPU-minutes."]}}